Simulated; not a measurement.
{"formula": "ZrSbS4", "space_group": "C2/m", "property": "plasma frequency and Fermi velocity", "method": {"name": "r²SCAN+rVV10", "program": "The DFT code and BoltzTraP2 26.3.1", "known_error": "In our tests on 28 metals, its plasma frequencies missed the measured ones by 13% in the median and were mostly too high, most of all in the magnets Fe and FeSn, at 1.7 and 2.6 times the measured."}, "notes": ["BoltzTraP2 interpolated the bands from 403 irreducible k-points. The sums over the Fermi surface are at 300 K, without spin–orbit coupling. The plasma frequency is Drude's, unscreened. All electrons are taken to have one mean free path λ, which isn't calculated. Correlations that make electrons heavier are left out."], "values": {"plasma_frequency_eV": 2.9, "rms_fermi_velocity_1e5_m_per_s": 4.82, "resistivity_times_mean_free_path_1e-16_ohm_m2": 31.4, "lowest_plasma_frequency_eV": 1.05, "highest_plasma_frequency_eV": 4.02, "resistivity_times_mean_free_path_along_best_axis_1e-16_ohm_m2": 18.7, "resistivity_times_mean_free_path_along_worst_axis_1e-16_ohm_m2": 123}, "structure": {"cell": {"a": 13.412, "b": 3.677, "c": 6.515, "beta": 118.96}, "sites": [["Zr", "2a", 0, 0, 0], ["Sb", "2d", 0, 0.5, 0.5], ["S", "4i", 0.1255, 0, 0.4509], ["S", "4i", 0.3782, 0, 0.0461]], "relaxed_in": "r²SCAN+rVV10", "starting_structure": "a calculated one from the Alexandria database"}, "ground_state": {"method": "r²SCAN+rVV10", "program": "dft", "energy_above_hull_meV_per_atom": 90, "magnetic_order": "none"}, "notes_on_the_results": {"notes": ["The plasma frequency is 4.02 eV at 2° from c, 2.81 along b and 1.05 at 2° from the normal to the bc plane, with a root mean square of 2.90. On their own k-mesh, these sums have 0.32 states per eV and atom at the Fermi level.", "The resistivity times λ is 18.7 × 10⁻¹⁶ Ω m² at 2° from c, 29.3 along b and 123 at 2° from the normal to the bc plane, with a harmonic mean of 31.4."]}, "run_times": {"this_property": ["r²SCAN+rVV10 single point with band energies, 3 runs (6 atoms, 324 k-points): from 8 s (bands at 146 k-points) to 8 s (bands at 320 k-points) on 16 vCPUs (AMD EPYC), summing to 24 s.", "BoltzTraP2, band interpolation and Boltzmann transport, 2 runs (6 atoms, 1 band): 3 s (146 irreducible k-points) and 3 s (403 irreducible k-points) on 4 vCPUs (AMD EPYC).", "Together these used 6.8 vCPU-minutes."]}}